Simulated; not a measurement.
{"formula": "Zr12In3Al", "space_group": "P4/mmm", "property": "orbital make-up of the electronic states", "method": {"name": "r²SCAN, with Löwdin's projections of the states", "program": "our DFT code", "known_error": "In our tests on 61 crystals, our DFT code and VASP agreed within 0.05 eV on a centre and 1 point on a share nine times in ten, but another choice of orbitals often changes a share by 10 to 60% of itself, and typically moves a centre by 0.1 eV, or by 0.3 for an early metal's d and 0.7 for a metal's p."}, "notes": ["Our DFT code projects the states on free atoms' orbitals, made orthogonal by Löwdin's method, and our own script averages over energy, so counts and shares are approximate.", "A shell's centre is the mean energy of the middle 80% of its filled states, over all its element's atoms, and its marks are the means around their 10% and 90% points. Its count includes its share of the bonds, so a formally empty shell has one too.", "Energies are from the Fermi level, and states are counted down to −17 eV. A shell may have gaps between its marks, so its centre is a mean and needn't be a level. Weight in a distant band can pull a mark far out, and the centre too.", "Densities of states are of both spins, and are converged to about 5%, except beside narrow peaks and in dips. Those at the Fermi level are averaged over about 0.1 eV, so beside a steep edge they take in its tail.", "The rest of the states lies in shells that aren't named, such as most elements' outer s, or in no orbital, as between the atoms. Most metals' empty p shells aren't projected on, so their neighbours' counts and shares take in part of that weight.", "These states are calculated without spin–orbit coupling, which would split In 5p."], "values": {"filled_shells": {"Zr 4d": {"electrons_per_atom": 3.1, "centre_eV": -1.44, "lower_mark_eV": -3.5, "upper_mark_eV": -0.3}, "In 5s": {"electrons_per_atom": 1.1, "centre_eV": -6.31, "lower_mark_eV": -7.1, "upper_mark_eV": -4.6}, "In 5p": {"electrons_per_atom": 2.5, "centre_eV": -2.34, "lower_mark_eV": -3.8, "upper_mark_eV": -1.0}, "Al 3p": {"electrons_per_atom": 2.4, "centre_eV": -2.23, "lower_mark_eV": -3.7, "upper_mark_eV": -1.0}}, "states_at_the_fermi_level_per_eV_per_atom": 0.7, "mean_states_per_eV_per_atom_in_ranges_from_the_fermi_level": {"−1.5 to 0 eV": 0.94, "−0.3 to 0 eV": 0.88, "0 to 0.3 eV": 0.63, "0 to 1.5 eV": 0.86}, "shares_at_the_fermi_level_percent": {"Zr 4d": 83, "In 5p": 5, "Al 3p": 2, "the rest": 10}, "states_at_the_fermi_level_per_eV_per_atom_of_its_element": {"Zr 4d": 0.77, "In 5s": 0.013, "In 5p": 0.2, "Al 3p": 0.19}}, "structure": {"cell": {"a": 4.445, "c": 17.762}, "sites": [["Zr", "1a", 0, 0, 0], ["Zr", "1b", 0, 0, 0.5], ["Zr", "2g", 0, 0, 0.2524], ["Zr", "4i", 0, 0.5, 0.1262], ["Zr", "4i", 0, 0.5, 0.3796], ["In", "1c", 0.5, 0.5, 0], ["In", "2h", 0.5, 0.5, 0.2524], ["Al", "1d", 0.5, 0.5, 0.5]], "relaxed_in": "r²SCAN", "starting_structure": "a calculated one from the Alexandria database"}, "ground_state": {"method": "r²SCAN", "program": "our DFT code", "energy_above_hull_meV_per_atom": 1, "magnetic_order": "none"}, "notes_on_the_results": {"notes": ["Within 1.5 eV of the Fermi level the density of states, per eV and atom and averaged over about 0.1 eV, is highest (1.72) at +0.60 eV. It stays above half of that from +0.28 to +0.93 eV. Within 1.5 eV of the Fermi level it is lowest (0.19) at +1.40 eV."]}, "run_times": {"this_property": ["Our DFT code, r²SCAN single point with density of states (16 atoms, 192 k-points, 900-point k-mesh for the density of states): 24 s on 16 vCPUs (AMD EPYC)."]}}